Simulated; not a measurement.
{"material": "A free film of polar orthorhombic (Pca2₁) HfO2 with (011) faces, 8 layers of cations thick, at -3% biaxial strain, bare", "series": ["A free film of polar orthorhombic (Pca2₁) HfO2 with (011) faces, 8 layers of cations thick, bare. What changes is the strain.", "A free film of HfO2 with faces that come from the fluorite cube's {110}, 8 layers of cations thick, at -3% biaxial strain, bare. What changes is the phase and its face.", "A free film of a compound in the phase polar orthorhombic (Pca2₁) with (011) faces, 8 layers of cations thick, at -3% biaxial strain, bare. What changes is the compound.", "A free film of polar orthorhombic (Pca2₁) HfO2 with (011) faces, 8 layers of cations thick, at -3% biaxial strain. What changes is what cancels the polarisation's bound charge."], "method": "Plane-wave PAW DFT in VASP 6.6.1, with static nuclei and a 600 eV cutoff, on a neutral periodic film of Hf16O32 with 14 Å of vacuum and a dipole correction. It was cut from the crystal's r²SCAN+rVV10 structure (indexed on a cell of 5.225, 5.015 and 5.038 Å at 90.0°, 90.0° and 90.0°), with a face of 5.068 × 6.895 Å at 90.0°. Energies are on a 2×1 k-mesh that is shifted off Γ. Levels are on a 2×2 one with Γ, which can miss a band's edge, and so are HSE06's energies, as differences from r²SCAN+rVV10's. One-shot HSE06 is HSE06's energy and levels on r²SCAN+rVV10's orbitals, without self-consistency. There is no vibrational energy, substrate or electrode. The learned potential PET-MAD, with an electrostatic term of ours, relaxed 454 arrangements of a face on 1 cut between the layers of cations, with the inside held, and then 41 whole films. It also relaxed 6 starts made from the forms that like films take at another thickness or strain, in a smaller cell or in a like compound. With steps from PET-MAD, r²SCAN+rVV10 relaxed 4 structures, and this is the lowest that keeps the phase. The others ended -3.56, -3.62 and -3.62 eV from it. One that only DFT keeps may have little or no barrier against leaving its phase. No larger cell was searched, and no other phase unless this film or a like one fell into it. Every atom was free, with no symmetry. The other functionals' values are single points on that structure and on its crystal's. By our own marks, a film keeps its phase if at most a twentieth of its middle layers' bonds break, as few are new, and as vectors they lie within 0.35 Å of the crystal's on average. A bond that moves by over 1.2 Å counts as broken.", "known_errors": ["r²SCAN+rVV10's bare surface energies, as means over Wulff shapes, against 17 measured on oxides, nearly all by calorimetry on powders: 28% off on average (our mark is 25%), and 7 are too large in size; the changes between them are 79% off (mark 50%), and 37 of 49 go the right way. This missed our marks. The measurements disagree too: monoclinic ZrO2 has 3.45 J/m² by its heat of solution (Radha et al., 2009), and 1.93 by that of adsorbing water (Drazin and Castro, 2015).", "r²SCAN+rVV10's shifts of the outer atoms, against 18 from diffraction on TiO2, Al2O3, MgO and ZnO: 64% off on average (our mark is 40%), and 12 are too large in size; 16 of 18 have the right sign. This missed our marks.", "The crystals' ionisation energies in HSE06, one-shot or self-consistent, against 9 from photoemission on oxides and GaN: 7% off on average (our mark is 10%), and 3 are too large in size; the changes between them are 71% off (mark 50%), and 24 of 27 go the right way. This missed our marks.", "A search with twice the effort, from another seed, found a lower form, by over 0.02 J/m², in 0 of 40 bare films that keep their phase. The largest gain was 0.00 J/m², or 0% of their mean surface energy.", "The records give the forms so found, but a film with no such start may have missed as much.", "In PBEsol, Quantum ESPRESSO's energies for each area differ from VASP's by 1.1% on average, in 82 of our bare films.", "On average over the 348 of our bare HfO2 films that had both, one-shot HSE06 differs from self-consistent HSE06 by 0.3% in the energy for each area, +0.05 eV (+0.6%) in the ionisation energy and +0.13 eV (+2.5%) in the gap.", "Another code, our DFT code, with its own PAW files, puts the polar, antipolar and tetragonal crystals' r²SCAN+rVV10 energies over the monoclinic's within 2.1 meV per cation of VASP's, and within 3.5%."], "doubts": ["Some of these results are doubtful; see the notes after them."], "thickness_at_the_crystal's_density_nm": 1.46, "r²SCAN+rVV10_phase": "Of the 81 bonds that its middle has as cut, it has broken 1, and it has made 0 new. As vectors they lie 0.24 Å from the crystal's. The coordination there is 6.5. So it keeps its phase. It is only metastable, as another film that was found lies 3.62 eV a cell (226 meV per cation) lower in r²SCAN+rVV10, at the same lattice. Of the 81 bonds that that one's middle has as cut, it has broken 9, and it has made 9 new. As vectors they lie 0.64 Å from the crystal's. The coordination there is 6.6. So it has left its phase, as it was cut. Of the compound's crystals that we calculated, each turned and strained to fit, the nearest to its middle is tetragonal (P4₂/nmc), with the atoms a root-mean-square 0.21 Å off, and the next is cubic P-43m (the rhombohedral R3m phase before any strain), at 0.28 Å. That is no close fit.", "energies": {"about": "The film's energy over that of its crystal under the same strain, for the area of its two faces, so it's their mean.", "excess_energy_J_per_m2": {"r²SCAN+rVV10": 2.502, "r²SCAN": 2.214, "PBEsol": 2.093, "LDA": 2.404, "one-shot HSE06": 2.051, "HSE06": 2.042, "spread_as_percent_of_the_main_value": 18}, "the_compound's_usual_phase": "monoclinic (P2₁/c)", "the_film's_energy_over_that_phase's_crystal_meV_per_cation": {"r²SCAN+rVV10": 807.4, "r²SCAN": 757.2, "PBEsol": 706.7, "LDA": 743.4, "one-shot HSE06": 714.9, "HSE06": 712.7}, "its_own_crystal's_part_of_that_meV_per_cation": {"r²SCAN+rVV10": 125.4, "r²SCAN": 153.5, "PBEsol": 136.1, "LDA": 87.9, "one-shot HSE06": 155.6, "HSE06": 155.9}}, "r²SCAN+rVV10_stress": {"about": "The film's stress beyond its crystal's, as the mean of its two faces. It's positive where a face would shrink, and x is along the cell's first axis.", "excess_stress_N_per_m": {"xx": 0.64, "yy": 5.5, "xy": 0.85}, "the_crystal's_own_GPa": {"xx": -14.53, "yy": -12.15, "xy": 0.01}}, "r²SCAN+rVV10_polarisation": {"the_crystal's_bound_charge_by_formal_charges": "1.04 e on each face of the cell (47 μC/cm²), positive on the bottom", "cations'_mean_shift_against_the_anions_along_x_y_and_the_normal_A": {"in_the_crystal": [0.0, 0.19, -0.237], "in_the_film's_middle": [0.011, 0.217, -0.091]}, "about_that_shift": "The film's is the crystal's, plus the mean change in each middle cation's offset from the centre of the 8 anions that are its nearest in the unstrained crystal.", "that_shift_in_the_middle_along_the_crystal's_as_percent_of_it": 68}, "levels_eV": {"the_top's_vacuum_over_the_bottom's": {"r²SCAN+rVV10": 1.51, "r²SCAN": 1.51, "PBEsol": 1.26, "LDA": 1.25, "HSE06": 1.67}, "about_the_edges": "Against the vacuum beside each face. The film's own edges are its last filled and first empty levels, wherever in the film they lie. The crystal's edges are those of the bulk, placed by the mean potential at the middle layers' cations, so they leave out surface states and confinement.", "the_film's_own_edges": {"r²SCAN+rVV10": {"top": {"ionisation_energy": 6.45, "electron_affinity": 4.56}, "bottom": {"ionisation_energy": 4.92, "electron_affinity": 3.04}, "gap": 1.89}, "one-shot HSE06": {"top": {"ionisation_energy": 7.21, "electron_affinity": 4.09}, "bottom": {"ionisation_energy": 5.68, "electron_affinity": 2.57}, "gap": 3.11}, "HSE06": {"top": {"ionisation_energy": 7.16, "electron_affinity": 4.3}, "bottom": {"ionisation_energy": 5.49, "electron_affinity": 2.63}, "gap": 2.86}}, "the_crystal's_edges": {"r²SCAN+rVV10": {"top": {"ionisation_energy": 8.13, "electron_affinity": 3.18}, "bottom": {"ionisation_energy": 6.6, "electron_affinity": 1.65}, "gap": 4.95}, "one-shot HSE06": {"top": {"ionisation_energy": 8.88, "electron_affinity": 2.68}, "bottom": {"ionisation_energy": 7.35, "electron_affinity": 1.16}, "gap": 6.19}, "HSE06": {"top": {"ionisation_energy": 8.93, "electron_affinity": 2.82}, "bottom": {"ionisation_energy": 7.26, "electron_affinity": 1.15}, "gap": 6.11}}}, "r²SCAN+rVV10_structure": {"about": "Coordinations are Hoppe's effective ones, with their weighted bond lengths. An anion's charge is Bader's, with its hydrogens'. A face's anions are those down to 1.2 Å under its outer layer of cations.", "space_group_within_0.05_A": "P1", "its_cut_leaves_two_like_faces": false, "the_crystal": {"coordination": 6.8, "bond_A": 2.11, "bader_charge_e": 2.65, "anions": ["4 O on 3 cations at 2.08 Å, -1.32 e", "4 O on 4 cations at 2.15 Å, -1.33 e"]}, "layers_of_cations_from_the_top": {"coordination": [5.3, 6.4, 6.7, 6.6, 6.6, 6.2, 5.9, 4.7], "bond_A": [2.064, 2.102, 2.106, 2.101, 2.104, 2.087, 2.097, 2.028], "bader_charge_e": [2.6, 2.63, 2.65, 2.65, 2.66, 2.64, 2.62, 2.56]}, "spacings_between_them_A": [1.582, 1.984, 1.778, 1.875, 1.787, 1.818, 1.908], "their_changes_from_the_crystal's_percent": [-13.5, 8.5, -2.8, 2.5, -2.3, -0.6, 4.3], "each_face's_anions_and_any_foreign_ones_inside": {"top": ["2 O on 2 cations at 1.99 Å, -1.24 e", "3 O on 3 cations at 2.08 Å, -1.30 e"], "bottom": ["2 O on 2 cations at 2.00 Å, -1.28 e", "3 O on 3 cations at 2.13 Å, -1.33 e"]}, "cell_A": [[5.068, 0.0, 0.0], [0.0, 6.895, 0.0], [0.0, 0.0, 28.8]], "fractional_positions": {"O": "0.4215 0.0067 0.7563; 0.2756 0.5260 0.7359; 0.7548 0.4801 0.7283; 0.8874 0.8966 0.7276; 0.1457 0.2372 0.6867; 0.2626 0.7825 0.6703; 0.6349 0.1729 0.6677; 0.7420 0.7240 0.6578; 0.3534 0.4861 0.6242; 0.2626 0.0257 0.6050; 0.8705 0.4201 0.6049; 0.7645 0.9814 0.5963; 0.1385 0.7368 0.5597; 0.2465 0.2787 0.5414; 0.6235 0.6654 0.5400; 0.7372 0.2308 0.5316; 0.3623 0.9862 0.4959; 0.2461 0.5319 0.4785; 0.8777 0.9077 0.4781; 0.7533 0.4802 0.4664; 0.1236 0.2358 0.4376; 0.2508 0.7792 0.4146; 0.6101 0.1295 0.4119; 0.7463 0.7397 0.4007; 0.3900 0.4688 0.3842; 0.9001 0.3492 0.3535; 0.2170 0.0253 0.3471; 0.0872 0.6897 0.3261; 0.6606 0.9684 0.3161; 0.5451 0.4986 0.3003; 0.0360 0.2234 0.2618; 0.9483 0.7281 0.2437", "Hf": "0.4709 0.2621 0.7276; 0.5375 0.7583 0.7254; 0.0317 0.5200 0.6777; 0.9673 0.9929 0.6655; 0.4715 0.7597 0.6050; 0.5361 0.2527 0.6004; 0.0323 0.0145 0.5433; 0.9626 0.4985 0.5387; 0.4635 0.2672 0.4790; 0.5315 0.7475 0.4728; 0.0244 0.5121 0.4141; 0.9761 0.9985 0.4135; 0.4522 0.7413 0.3519; 0.5195 0.2462 0.3495; 0.0029 0.9521 0.2855; 0.9282 0.4883 0.2834"}}, "notes_on_the_results": {"doubts": ["By formal charges, the crystal's polarisation and any moved ions leave over 11 μC/cm² on each face. So its energy and stress include those of the field and the changed polarisation throughout it, and aren't its faces' own.", "Any faces with which it leaves its phase are passed over, so its faces needn't be those that it has at other thicknesses.", "No barrier towards the lower film was calculated, so this one may only rest on a shoulder on the way there."]}, "run_times": ["a crystal's r²SCAN+rVV10 relaxation in VASP, with steps from PET-MAD, 7 runs (12 atoms): 264 to 651 s each on 8 vCPUs (AMD EPYC).", "a search of the faces with the learned potential PET-MAD, 2 runs (48 atoms): 385 to 414 s each on 16 vCPUs (AMD EPYC, Intel Xeon).", "a film's r²SCAN+rVV10 relaxation in VASP, with steps from PET-MAD, 7 runs (48 atoms): 577 to 2,552 s each on 16 vCPUs (AMD EPYC, Intel Xeon).", "relaxations with the learned potential PET-MAD (48 atoms): 110 s on 8 vCPUs (AMD EPYC).", "a film's single points in VASP, in r²SCAN+rVV10, r²SCAN, PBEsol and the LDA, with Bader's charges by critic2 (48 atoms): 871 s on 16 vCPUs (AMD EPYC).", "a film's one-shot HSE06 single point in VASP, after one in r²SCAN+rVV10 (48 atoms): 542 s on 16 vCPUs (AMD EPYC).", "a film's HSE06 single point in VASP, after one in r²SCAN+rVV10 (48 atoms): 4,421 s on 32 vCPUs (Intel Xeon).", "a crystal's single points in VASP, in r²SCAN+rVV10, r²SCAN, PBEsol and the LDA, with Bader's charges by critic2, 3 runs (12 atoms): 138 to 257 s each on 8 vCPUs (AMD EPYC, Intel Xeon).", "a crystal's one-shot HSE06 single point in VASP, after one in r²SCAN+rVV10, 4 runs (12 atoms): 124 to 206 s each on 8 vCPUs (AMD EPYC, Intel Xeon).", "a crystal's HSE06 single point in VASP, after one in r²SCAN+rVV10, 4 runs (12 atoms): 583 to 711 s each on 32 vCPUs (AMD EPYC).", "a crystal's r²SCAN+rVV10 relaxation in VASP, with steps from PET-MAD, 3 runs (12 to 24 atoms): 415 to 482 s each on 16 vCPUs (AMD EPYC).", "a crystal's single points in VASP, in r²SCAN+rVV10, r²SCAN, PBEsol and the LDA, with Bader's charges by critic2 (12 atoms): 176 s on 16 vCPUs (AMD EPYC)."]}